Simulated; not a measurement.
{"formula": "BaPt2Cu", "space_group": "R3m", "property": "relaxed structure and formation energy", "method": {"name": "r²SCAN", "program": "our DFT code", "known_error": "On alloys and other crystals with few anions or none in our tests, it missed measured formation enthalpies by 0.05 eV per atom and volumes by 1.5% on average. Its competing phases and elements may have used any of our builds. Put on one zero, their energies agreed within 0.13 meV per atom in nine of ten, but about one magnetic run in fifty ended in another state."}, "notes": ["A learned potential took the relaxation's first steps, and DFT finished it. No distortion of lower symmetry was looked for, except any that an order of spins or orbitals brings, so the crystal may be unstable against one.", "The values with spin–orbit coupling rest on a further run, with no atom moved. All the others leave it out. In our tests on six compounds, our DFT code and VASP differed by 0.01 eV per atom on average in the coupling's effect on the formation energy.", "The hull is built from a list of measured and predicted phases of these elements, in the same method. Most of those were relaxed by a learned potential and then loosely by DFT, which in a few left the potential's cell as it was.", "In our tests the cohesive energies of 22 transition metals missed by 0.4 eV per atom on average, and a compound carries its elements' errors in proportion.", "The states at the Fermi level are averaged over about 0.1 eV.", "A label such as Pt1 counts that element's sites, in the structure's order.", "The formation energy is relative to bcc Ba, fcc Pt and fcc Cu.", "Our list of phases has no other structure of this formula, so none was compared."], "values": {"formation_energy_eV_per_atom": -0.557, "energy_above_hull_meV_per_atom": 101, "cohesive_energy_eV_per_atom": 4.88, "band_gap_eV": 0.0, "states_at_fermi_level_per_eV_per_atom": 0.72, "unenhanced_sommerfeld_coefficient_mJ_per_K2_per_mol_of_atoms": 1.69, "density_g_per_cm3": 10.49, "volume_Å3_per_atom": 23.39, "magnetic_order": "none", "formation_energy_with_spin_orbit_eV_per_atom": -0.539, "band_gap_with_spin_orbit_eV": 0.0, "states_at_fermi_level_with_spin_orbit_per_eV_per_atom": 0.62, "dimensions_of_bonding": 3, "is_polar": true, "nearest_neighbours_Å": {"Pt–Pt": 2.6, "Pt–Cu": 2.61, "Ba–Cu": 2.94}, "neighbours": {"Ba": "4 Cu (1 at 2.94 and 3 at 3.56 Å) and 10 Pt (1 at 3.01 and 9 at 3.51 to 3.80 Å)", "Pt1": "3 Pt at 2.60 Å, 3 Cu at 2.64 Å and 4 Ba (1 at 3.01 and 3 at 3.51 Å)", "Pt2": "3 Pt at 2.60 Å, 3 Cu at 2.61 Å and 6 Ba (3 at 3.67 and 3 at 3.80 Å) [distorted icosahedron]", "Cu": "6 Pt (3 at 2.61 and 3 at 2.64 Å) and 4 Ba (1 at 2.94 and 3 at 3.56 Å)"}, "lowest_mixture_of_other_formulas": [{"formula": "BaPt3Cu2", "space_group": "P6/mmm", "share_of_atoms": 0.5, "formation_energy_eV_per_atom": -0.564, "structure_is_from": "Alexandria"}, {"formula": "Ba2Pt3", "space_group": "Cmce", "share_of_atoms": 0.417, "formation_energy_eV_per_atom": -0.903, "structure_is_from": "OQMD"}, {"formula": "Cu", "share_of_atoms": 0.083}], "energy_above_that_mixture_meV_per_atom": 101}, "structure": {"cell": {"a": 4.477, "c": 16.171}, "sites": [["Ba", "3a", 0, 0, 0], ["Pt", "3a", 0, 0, 0.1864], ["Pt", "3a", 0, 0, 0.5055], ["Cu", "3a", 0, 0, 0.8184]], "relaxed_in": "r²SCAN", "before_relaxation": {"source": "a calculated one from the Alexandria database", "space_group": "R3m", "cell": {"a": 4.519, "c": 16.353}, "sites": [["Ba", "3a", 0, 0, 0], ["Pt", "3a", 0, 0, 0.1883], ["Pt", "3a", 0, 0, 0.5071], ["Cu", "3a", 0, 0, 0.8171]]}}, "notes_on_the_results": {"notes": ["No lower state came from starting with parallel or opposed spins."]}, "run_times": {"relaxation_and_ground_state": ["The learned potential PET-MAD, first guess at the structure, which DFT may not use (4 atoms): 13 s on 4 vCPUs (Intel Xeon).", "Our DFT code, r²SCAN single point, 8 runs: from 7 s (4 atoms, 432 k-points, light settings) to 36 s (8 atoms, 256 k-points, spin-polarised, light settings) on 4 vCPUs (AMD EPYC), summing to 2.1 min.", "Our DFT code, r²SCAN single point, 2 runs (8 atoms, 256 k-points, spin-polarised, light settings): 17 to 18 s each on 16 vCPUs (AMD EPYC).", "Our DFT code, r²SCAN relaxation (4 atoms, 500 k-points, 5 steps): 13 s on 4 vCPUs (AMD EPYC).", "Our DFT code, r²SCAN relaxation (4 atoms, 2,560 k-points, 5 steps): 18 s on 16 vCPUs (AMD EPYC).", "Our DFT code, r²SCAN single point with band energies (4 atoms, 675 k-points, bands at 264 k-points): 25 s on 4 vCPUs (AMD EPYC).", "Our DFT code, r²SCAN single point with density of states (4 atoms, 1,600 k-points): 25 s on 4 vCPUs (AMD EPYC).", "Our DFT code, r²SCAN+SOC single point with density of states (4 atoms, 1,600 k-points): 27 s on 16 vCPUs (AMD EPYC).", "Together these used 35 vCPU-minutes."]}}